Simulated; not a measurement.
{"film": "amorphous Ga–Zn oxide (Ga:Zn = 5:1)", "defect": "one H in an oxygen vacancy", "method": "Plane-wave PAW DFT in VASP 6.6.1, with the potentials In_d, Ga_d_GW, Zn, O and H, at 450 eV, in a periodic amorphous cell of about 72 metal atoms, made self-consistent at the one k-point (¼, ¼, ¼). Each run begins with a rough one in PBEsol, which in a charged cell gives a BRMIX warning, as it starts from neutral atoms. Every run is a single point at a structure that r²SCAN relaxed in our DFT code, in a cell that a learned potential had quenched. A defect's structure is a minimum from a search about one site. It needn't be the lowest there, nor its charge the stable one. The cell has one defect for about 100 O, and a uniform background cancels any charge. Its O are matched to the perfect film's by the least movement, which also names any vacant site, and a distance from the defect is from the nearest of that site and its H. r²SCAN and LAK are meta-GGAs, and HSE06 is a screened hybrid. A shift is a core electron's binding energy, as XPS sees it, less its element's mean in the perfect cell. An initial-state shift has no hole, and is that of the depth of r²SCAN's 1s level, for the metals too. A shift with the hole comes from the cost in total energy of taking an electron from one atom's O 1s, In 3d, Ga 2p or Zn 2p shell and out of the cell, while the valence electrons relax, without spin, and the atoms and the other core electrons are held. That cost less the 1s level's depth is set against its mean over eight O, or two atoms of that metal, drawn at random from the perfect cell, and the difference is added to the initial-state shift. A defect's cell is aligned with the perfect one on the levels of the half of the atoms that lie furthest from the defect. The atoms described are any hydroxyl's O, the nearest metal to any H on metal and, where electrons are trapped, the nearby metal or pair of metals whose spheres gain most s electrons in r²SCAN. Beside an H, those must also match the metals that hold the electrons in our DFT code. If that leaves no O or no metal, the most changed one is added, which is that within 4 Å whose 1s level the defect moves most, up or down. In, Ga and Zn count as bonded to O within 2.65, 2.35 and 2.5 Å, and to H within 2.45, 2.2 and 2.25, and H to O within 1.3.", "film's_making": "The film is modelled by 8 cubic, periodic and stoichiometric cells of 174 atoms, with no surface and no hydrogen of their own. A learned potential cooled each from a melt, at 10 K/ps from 1,900 to 700 K, at no pressure. r²SCAN relaxed the cells to zero pressure, though a cube keeps a shear stress of about 1 GPa, and aged them: it put a vacancy (neutral, and +2) or a proton at each O, or a hydride beside each metal atom, relaxed, undid that and relaxed again, and kept any form that was over 0.04 eV lower with no O–O or metal–metal bond. A wider search can still find lower ones. A sputtered or ALD film isn't made so, and its structure may differ.", "known_errors": "An initial-state shift can have the wrong sign beside a defect: in our first 450 or so defects, r²SCAN's hole added 0.4 to 1.0 eV at a hydroxyl, and took 0.3 to 1.0 eV from a metal with trapped electrons, 0.2 ± 0.1 from a hydride's metal and 0.1 ± 0.2 from an O beside a vacancy. Beside a charged defect that was alone, with no free carriers, the shifts would be roughly 0.2 eV higher for each positive charge and lower for each negative one, which can be 100% of them, and that isn't added. The few drawn atoms leave the zero of the shifts with a hole unsure by about 0.04 eV, or 8% of a shift of 0.5 eV. In five defects' cells, a cutoff of 600 eV or four k-points moved r²SCAN's shifts by at most 0.01 eV, or 2% of their mean size. Between gases, such shifts were within about 5% of those of PySCF with all electrons, though each metal had only two or three gases. No larger cell was tried, and no second code has repeated a film.", "lab_check": "Against hydroxyls' measured O 1s shifts in eight crystalline hydroxides and oxyhydroxides, r²SCAN's were 14% (0.16 eV) off on average, mostly too small, which passes our bar of 25%. LAK's and HSE06's were 12% off. In amorphous InGaZnO₄, ZnGa₂O₄ and ZnAl₂O₄, seven separations of O 1s from a metal's line, less the same in that metal's own oxide, were 92% (0.23 eV) off in r²SCAN, which misses that bar, though the sources themselves scatter by 0.1 to 0.3 eV. The shifts of metal–metal bonds in GaSe and InSe had the right sign and were 33% too small, but are too few for a test. No shift at a vacancy or a hydride was checked.", "series": "XPS shifts: single H atoms in oxygen vacancies in amorphous Ga–Zn oxide (Ga:Zn = 5:1)", "cell": {"name": "cell 2, site 108", "atoms_with_no_defect": "Ga60 Zn12 O102", "side_Å": 12.89, "film's_density_g/cm³": 5.2}, "charge": "−1", "hydrogen_is": "H on metal", "metals_about_the_vacant_site_in_the_perfect_film": "Ga3", "atoms_within_4_Å_of_the_defect_or_described_below,_by_their_numbers_in_this_cell,_xyz_in_Å": "the vacant site: 0.27 1.01 -0.48; H 173: 0.00 0.00 0.00; Ga 47: -1.09 1.67 -0.79; Ga 20: 0.80 0.43 1.30; Ga 8: 1.25 2.20 -1.21; O 157: 2.30 1.22 0.16; O 117: -0.83 -0.37 2.29; O 88: -2.04 1.78 0.87; O 107: 0.68 -2.75 0.58; O 125: -2.32 0.53 -1.73; O 123: 1.64 -1.00 2.19; Ga 15: -0.37 -2.13 2.02; O 119: 1.07 2.07 2.23; O 153: 1.96 1.88 -2.87; O 104: 1.52 -1.02 -2.55; O 85: 2.05 3.71 -0.43; Ga 51: 2.46 2.86 1.18; Ga 35: -2.43 0.53 2.20; O 74: -2.34 3.05 -1.30; Ga 27: 1.36 0.33 -3.69; Ga 38: 2.45 -2.38 1.04; O 137: -0.42 0.71 -4.09; Ga 41: -1.77 -0.25 -3.29; O 133: 3.50 -1.35 -0.11; O 124: -2.10 -2.95 1.49; Ga 42: 3.13 -1.48 -1.89", "about_this_form": ["Its H is bonded as at charge +1, and metals nearby trap the two further electrons. Except in Ga-rich films with no In, such forms nearly always lie over their site's form at +1 in HSE06, even with the Fermi level at the conduction edge."], "atoms": [{"line": "O 1s of atom 117", "is": "the most changed O within 4 Å", "neighbours_(and_how_many_O_each_metal_has)": "Ga at 1.84 Å (5 O), Ga at 1.84 Å (4 O), Ga at 2.07 Å (4 O)", "from_the_defect_Å": 2.46, "in_the_perfect_film": "Ga at 1.84 Å (4 O), Ga at 1.87 Å (4 O), Ga at 2.02 Å (5 O)", "moved_from_there_Å": 0.48, "initial-state_shift_in_r²SCAN_eV": -0.28, "of_which_the_change_from_the_perfect_film_eV": -0.7, "shift_with_the_hole_eV": {"r²SCAN": -0.36, "LAK": -0.36, "HSE06": -0.38}}, {"line": "Ga 2p of atom 20", "is": "the nearest metal to an H on metal", "neighbours": "O at 1.88, 1.91, 2.04 and 2.07 Å; H at 1.59 Å; nearest metal Ga at 2.90 Å", "from_the_defect_Å": 1.58, "in_the_perfect_film": "O at 1.86, 1.89, 1.91, 2.02 and 2.08 Å; nearest metal Ga at 2.90 Å", "moved_from_there_Å": 0.17, "initial-state_shift_in_r²SCAN_eV": -0.12, "of_which_the_change_from_the_perfect_film_eV": -0.64, "shift_with_the_hole_eV": {"r²SCAN": -0.34, "LAK": -0.31, "HSE06": -0.37}}, {"line": "Ga 2p of atom 47", "is": "a metal with a share of the trapped electrons", "neighbours": "O at 1.92, 1.92 and 1.93 Å; H at 2.15 Å; nearest metal Ga at 2.44 Å", "from_the_defect_Å": 1.54, "in_the_perfect_film": "O at 1.79, 1.82, 1.83 and 1.83 Å; nearest metal Ga at 2.77 Å", "moved_from_there_Å": 0.44, "s_electrons_gained_in_r²SCAN": 0.09, "initial-state_shift_in_r²SCAN_eV": -0.04, "of_which_the_change_from_the_perfect_film_eV": -0.03, "shift_with_the_hole_eV": {"r²SCAN": -0.46, "LAK": -0.48, "HSE06": -0.47}}, {"line": "Ga 2p of atom 8", "is": "a metal with a share of the trapped electrons", "neighbours": "O at 1.83, 1.88 and 1.98 Å; nearest metal Ga at 2.44 Å", "from_the_defect_Å": 1.7, "in_the_perfect_film": "O at 1.77, 1.84, 1.86 and 1.88 Å; nearest metal Ga at 2.70 Å", "moved_from_there_Å": 0.57, "s_electrons_gained_in_r²SCAN": 0.08, "initial-state_shift_in_r²SCAN_eV": -0.15, "of_which_the_change_from_the_perfect_film_eV": -0.33, "shift_with_the_hole_eV": {"r²SCAN": -0.53, "LAK": -0.57, "HSE06": -0.55}}], "other_atoms_within_4_Å": {"columns": "the atom (and its neighbours), its distance from the defect in Å, its initial-state shift in r²SCAN, and the change in that from the perfect film, in eV", "rows": ["O 157 (Ga3Zn) 2.14 -0.32 -0.22", "O 88 (Ga3) 2.78 -0.11 -0.13", "O 107 (Ga3) 2.89 0.03 -0.18", "O 125 (Ga3) 2.91 0.28 -0.31", "O 123 (Ga4, was Ga3) 2.91 -0.11 -0.32", "Ga 15 (5 O, was 4 O) 2.96 0.11 -0.18", "O 119 (Ga3) 3.01 0.09 -0.40", "O 153 (Ga2Zn) 3.06 -0.04 -0.40", "O 104 (Ga2) 3.14 -0.84 0.07", "O 85 (Ga2Zn) 3.23 -0.28 -0.38", "Ga 51 (4 O) 3.31 0.12 -0.22", "Ga 35 (4 O) 3.32 -0.14 -0.29", "O 74 (Ga4, was Ga3) 3.41 -0.37 -0.07", "Ga 27 (4 O) 3.47 -0.48 -0.04", "Ga 38 (5 O) 3.57 -0.09 -0.15", "O 137 (Ga2Zn) 3.69 0.36 0.19", "Ga 41 (4 O) 3.70 0.21 -0.06", "O 133 (Ga2Zn) 3.76 -0.16 -0.05", "O 124 (Ga3) 3.92 0.54 -0.12", "Ga 42 (4 O) 3.94 -0.53 0.08"]}, "initial-state_shifts_in_r²SCAN_of_the_cell's_101_O": {"mean_change_from_the_perfect_film_of_the_14_within_4_Å_eV": -0.21, "greatest_eV": {"here": 0.8, "at_the_same_sites_in_the_perfect_film": 0.69}, "number_over_+0.8_eV": {"here": 0, "at_the_same_sites_in_the_perfect_film": 0}}, "rough_addition_to_the_shifts_beside_the_defect_if_it_were_alone,_with_no_background_or_free_carriers,_as_a_point_charge_in_the_film's_calculated_static_permittivity_eV": -0.24, "mean_seconds_for_one_hole_on_16_vCPUs,_with_the_last_two_starting_from_r²SCAN's_orbitals": {"the start in PBEsol": 291, "r²SCAN": 317, "LAK": 322, "HSE06": 2862}, "run_times": ["r²SCAN ground state, with core levels and field gradients, in VASP, 2 runs (174 atoms): 493 to 677 s each on 16 vCPUs (AMD EPYC, Intel Xeon).", "single points with a core hole in r²SCAN, then LAK, then HSE06, in VASP, 4 runs (174 atoms): 3,589 to 4,032 s each on 16 vCPUs (AMD EPYC, Intel Xeon).", "LAK ground state, with core levels and field gradients, in VASP (174 atoms): 821 s on 16 vCPUs (AMD EPYC).", "HSE06 ground state, with core levels and field gradients, in VASP (174 atoms): 3,268 s on 16 vCPUs (Intel Xeon)."]}